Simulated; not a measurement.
{"formula": "ZrInAl", "space_group": "I4_1/amd", "property": "Bader charges", "method": {"name": "r²SCAN, with Bader's analysis of the density", "program": "our DFT code", "known_error": "In our tests on over 100 crystals, our DFT code's and VASP's mean charges of an element differed by 0.01 e in the median, and by about 0.3 e at most, in perchlorates, where our DFT code's match a calculation with all the electrons."}, "notes": ["A Bader charge is not an oxidation state: in a salt it's usually smaller, and in an alloy it also counts how the atoms share the space.", "Our own script averages the atoms' charges, and gives any maximum of the density on a bond between two like atoms of a non-metal or metalloid to those atoms.", "Electrons between the atoms, as in an electride, count as an atom's unless the density has a maximum there."], "structure": {"origin_choice": 2, "cell": {"a": 4.279, "c": 26.111}, "sites": [["Zr", "8e", 0, 0.25, 0.3008], ["In", "8e", 0, 0.25, 0.7912], ["Al", "8e", 0, 0.25, 0.1249]], "relaxed_in": "r²SCAN", "starting_structure": "a calculated one, made by putting other elements into a structure from the Materials Project or the Crystallography Open Database and relaxing it with the learned potential PET-OMat"}, "values": {"mean_charges_e": {"Zr": 1.0, "In": -0.76, "Al": -0.24}, "mean_basin_volumes_Å3": {"Zr": 17.3, "In": 24.3, "Al": 18.2}}, "ground_state": {"method": "r²SCAN", "program": "our DFT code", "energy_above_hull_meV_per_atom": 37, "magnetic_order": "none"}, "run_times": {"this_property": ["Our DFT code, r²SCAN single point with Bader charges (12 atoms, 400 k-points): 24 s on 4 vCPUs (AMD EPYC)."]}}